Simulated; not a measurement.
{"formula": "Cu2SiTe3", "space_group": "Cc", "property": "point defect", "of": {"defect": "Cu on Si's site"}, "method": {"name": "DD-RSH-CAM supercell at one k-point, with the atoms held where r²SCAN+rVV10 left them after a search in PBEsol, and corrected for its size", "program": "VASP 6.6.1, with our DFT code for the band gap and the permittivities, and pydefect 0.10.1 for the correction"}, "notes": ["Those differ slightly, which adds to the error of any difference between the runs, and can by itself fail a check.", "Charges from −1 to −3 were calculated, in a supercell of 48 atoms whose images lie 11.0 Å apart. There, at one mean-value k-point, away from Γ, VASP relaxed nine defect structures with PBEsol, and then, with r²SCAN+rVV10, the best at each charge that the defect held. A relaxation stops, often at its first step in the second functional, once it is predicted to gain under 4 meV more in the first or 8 meV in the second, and that gain is counted. One that runs out of steps may have up to 50 meV left. The size correction (after Kumagai and Oba) uses a static permittivity of 11.8 to 14.0 by axis, from our DFT code's perturbation theory with r²SCAN. That functional gives this crystal a direct gap of only 0.52 eV, so the permittivity is a rough one, from a coarse k-mesh that avoids the points of high symmetry.", "Each charge's spin was chosen at a k-point that splits degenerate levels, and in PBEsol unless another came close there, so a higher one may be the true one. Only the nearest neighbours are listed, so longer bonds may be left out.", "The remaining notes are on the crystal's structure and ground state.", "The ground state's two gaps alone don't show whether spin–orbit coupling has inverted the bands.", "r²SCAN+rVV10 puts Cu's and Ag's filled d levels too high, so such a compound's gap is typically 0.6 to 1.1 eV too narrow, and can close.", "With spin–orbit coupling a gap in r²SCAN+rVV10 is usually too narrow, unless the bands are inverted, so it needn't be nearer the real one than the gap without."], "caution": "Some of these results are doubtful; see the notes after them.", "structure": {"cell": {"a": 7.191, "b": 12.532, "c": 7.208, "beta": 108.97}, "sites": [["Cu", "4a", 0, 0.0851, 0], ["Cu", "4a", 0.0127, 0.2534, 0.5045], ["Si", "4a", 0.0219, 0.415, 0.0201], ["Te", "4a", 0.3799, 0.084, 0.1345], ["Te", "4a", 0.3858, 0.2481, 0.6329], ["Te", "4a", 0.391, 0.4151, 0.1265]], "relaxed_in": "r²SCAN+rVV10", "starting_structure": "a calculated one from the Materials Project"}, "values": {"host_band_gap_eV": 0.94, "stable_charges": [0, -1, -2, -3], "further_charges_may_be_stable": true, "transition_levels": [{"charges": "0/-1", "above_valence_band_eV": null, "below_conduction_band_eV": null}, {"charges": "-1/-2", "above_valence_band_eV": null, "below_conduction_band_eV": null}, {"charges": "-2/-3", "above_valence_band_eV": null, "below_conduction_band_eV": null}]}, "ground_state": {"method": "r²SCAN+rVV10", "program": "our DFT code", "energy_above_hull_meV_per_atom": 21, "magnetic_order": "none"}, "notes_on_the_results": {"notes": ["VASP then ran DD-RSH-CAM on three of the defect's structures and on the perfect cell, with the atoms held. Those are the states that were stable in r²SCAN or might become so, with any other spin that lay lowest in PBEsol but that neither of the two could hold, and the hybrid hasn't tested any other charge. The valence-band top is the perfect cell's highest level, moved by r²SCAN's step from its k-point to the true top, and the gap of 0.9 eV is DD-RSH-CAM's by our DFT code. These values leave out spin–orbit coupling, which narrows the ground state's gap by 0.15 eV. DD-RSH-CAM's share of exact exchange falls from 100% at short range to 7% at long range, which is the inverse of the crystal's electronic permittivity, and is half way between at 0.4 Å. In our tests DD-RSH-CAM gives Cu₂O its measured gap, but makes those of CuCl, CuBr and CuI 0.5 to 0.8 eV too wide.", "A carrier is widely spread in the hybrid. In so small a cell its exchange with itself and the size correction then make its level too deep, so that isn't settled. In our tests such acceptors came out 0.15 to 0.35 eV deeper than measured.", "As the Fermi level rises through the gap, the defect's charge goes from 0 to −1, then −2, then −3. (0/−1) isn't settled: at a charge of 0, a further hole may well be held like the one before it, but this method can't show by how much. (−1/−2) isn't settled, and came out 0.54 eV above the valence-band top and 0.41 eV below the conduction-band bottom. (−2/−3) isn't settled, and came out 0.90 eV above the valence-band top and 0.05 eV below the conduction-band bottom. It isn't known whether the defect can turn positive.", "Counting from the valence-band top, the study from r²SCAN+rVV10's energies, in HSE06's gap of 0.9 eV, has (0/−1) not settled; (−1/−2) at 0.66 eV; (−2/−3) at 0.72 eV. That puts (−1/−2) 0.22 eV and (−2/−3) 0.16 eV below HSE06's conduction-band bottom. Not all of that study's levels are settled.", "At a charge of −3, it has 4 Te at 2.51 to 2.57 Å, where Si had 4 Te at 2.51 to 2.63 Å. At a charge of −2, with one unpaired electron and 35% of the atoms' spin on three Te and one Cu, it has 4 Te at 2.50 to 2.57 Å, where Si had 4 Te at 2.51 to 2.63 Å. At a charge of −1, with two unpaired electrons, it has 4 Te at 2.51 to 2.57 Å, where Si had 4 Te at 2.51 to 2.63 Å.", "At a charge of −1 and −2 a carrier has a wide orbital, which in so small a cell gains up to 0.12 eV too much by exchange with itself, so it may be bound that much less.", "Where Cu has a partly filled d or f shell, its levels are less sure, since its structures and spins come from semilocal functionals, and a hybrid too can misplace such a shell. That near the conduction-band bottom, and at so high a charge, (−2/−3) may not lie in the gap at all, given the error of the correction for the cell's size.", "The remaining notes are on the crystal's structure and ground state.", "Only estimates put some other structures of this formula higher, so one may still be lower. They rest on stored DFT results in our DFT code's r²SCAN, shifted by a fit to the scale of our DFT code's r²SCAN+rVV10. Only the shift depends on structures that a learned potential relaxed."], "on_the_method": {"known_error": "This sort of defect wasn't checked systematically, but donors' levels deeper than 0.1 eV were 0.4 eV from measured ones on average, and anion vacancies' 0.2 eV."}}, "run_times": {"this_property": ["Our DFT code, r²SCAN DFPT permittivity and Born charges with their ground state (12 atoms, 135 k-points, further k-points of its own for the field's response): 14 min on 4 vCPUs (Intel Xeon 6975P-C).", "Our DFT code, RPA@r²SCAN dielectric matrix at one q-point with its ground state (12 atoms, 3 k-points, 1,281 empty bands, 150 eV screening cutoff): 45 s on 16 vCPUs (AMD EPYC).", "Our DFT code, DD-RSH-CAM single point, 2 runs (12 atoms, 60 k-points): 4.4 to 5.3 min each on 16 vCPUs.", "Our DFT code, DD-RSH-CAM's screened stand-in single point with band energies (12 atoms, 60 k-points, bands at 4 k-points): 7.4 min on 16 vCPUs (AMD EPYC).", "Our DFT code, r²SCAN single point (12 atoms, 36 k-points): 15 s on 4 vCPUs (Intel Xeon 6975P-C).", "Our DFT code, r²SCAN single point (12 atoms, 135 k-points): 18 s on 16 vCPUs (AMD EPYC).", "Our DFT code, r²SCAN single point with band energies (12 atoms, 80 k-points, bands at 146 k-points): 3 s on one H100 GPU.", "Our DFT code, r²SCAN single point with band energies (12 atoms, 80 k-points, bands at 37 k-points): 42 s on 4 vCPUs (Intel Xeon Platinum 8488C).", "Our DFT code, r²SCAN single point with band energies (12 atoms, 80 k-points, bands at 15 k-points): 9 s on 16 vCPUs (AMD EPYC).", "Our DFT code, HSE06 single point with band energies (12 atoms, 60 k-points, bands at 4 k-points): 4.3 min on 16 vCPUs (AMD EPYC).", "Our DFT code, HSE06 single point (12 atoms, 60 k-points): 3.3 min on 16 vCPUs (AMD EPYC).", "Our DFT code, r²SCAN single point with band energies (12 atoms, 4×4×4 k-mesh, bands at 4 k-points): 17 s on 4 vCPUs (Intel Xeon 6975P-C).", "Our DFT code, r²SCAN DFPT permittivity and Born charges with their ground state (12 atoms, 3×3×3 k-mesh): 14 min on 4 vCPUs (Intel Xeon 6975P-C).", "Our DFT code, r²SCAN DFPT Γ-point phonons with their ground state (12 atoms, 3×3×3 k-mesh): 40 min on 16 vCPUs (Intel Xeon).", "pydefect, finite-size charge corrections, 16 runs: 2 to 3 s each on 4 vCPUs, summing to 33 s.", "Its runs, timed or not, include those on the perfect crystal, and the semilocal search for the defect's structures."]}}